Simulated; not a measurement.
{"formula": "AgIO3", "space_group": "Pbca", "property": "relaxed structure and ground state", "method": {"name": "r²SCAN", "program": "VASP 6.6.1", "in_general": "The crystal is relaxed with density functional theory in VASP, a plane-wave PAW code, using r²SCAN, a meta-GGA functional, with spin. DFT starts from a learned potential's guess (PET-MAD or PET-OMat) where that lies near the starting structure, and from the starting structure too where the guess goes far. A few collinear magnetic orders are tried wherever a moment survives, and the relaxation keeps the starting symmetry unless such an order lowers it. All this is at 0 K, for perfectly ordered crystals, without zero-point energy, spin–orbit coupling, a Hubbard U or long-range dispersion forces. VASP gives the energies, forces and stresses, and our own optimiser moves the atoms and the cell, with the stress corrected for the finite cutoff."}, "values": {"volume_Å3_per_atom": 15.63, "density_g_per_cm3": 6.01, "formation_energy_eV_per_atom": -0.351, "cohesive_energy_eV_per_atom": 2.86, "band_gap_eV": 2.77, "least_direct_gap_eV": 2.79, "magnetic_order": "none"}, "structure": {"cell": {"a": 5.5, "b": 7.507, "c": 15.148}, "sites": [["Ag", "8c", 0.237, 0.1512, 0.2108], ["I", "8c", 0.2165, 0.5986, 0.9172], ["O", "8c", 0.015, 0.5743, 0.0894], ["O", "8c", 0.0154, 0.7094, 0.4126], ["O", "8c", 0.1806, 0.0986, 0.8029]], "relaxed_in": "r²SCAN", "starting_structure": "a calculated one from the Materials Project", "before_relaxation": {"space_group": "Pca2_1", "cell": {"a": 15.531, "b": 7.364, "c": 5.798}, "sites": [["Ag", "4a", 0.2039, 0.096, 0], ["Ag", "4a", 0.2084, 0.6339, 0.0308], ["I", "4a", 0.0837, 0.8596, 0.5249], ["I", "4a", 0.0894, 0.3648, 0.4359], ["O", "4a", 0.0824, 0.1827, 0.216], ["O", "4a", 0.0825, 0.5629, 0.2411], ["O", "4a", 0.0895, 0.0592, 0.7165], ["O", "4a", 0.0985, 0.6749, 0.7354], ["O", "4a", 0.1958, 0.867, 0.4099], ["O", "4a", 0.2065, 0.3626, 0.4809]]}}, "notes_on_the_results": {"notes": ["Relaxed AgIO₃: space group Pbca, 40 atoms in the primitive cell, 15.63 Å³ per atom, 6.01 g/cm³", "The crystal began in space group Pca2_1 with 40 atoms in the primitive cell, and ended within 0.03 Å of this higher symmetry.", "Neighbours: Ag has 5 O (4 at 2.36 to 2.38 and 1 at 2.97 Å) and 2 Ag at 3.00 Å [1 more O at 3.09 Å]. I has 3 O at 1.82 Å [IO₃ trigonal pyramid]. O1 has 1 I at 1.82 Å and 1 Ag at 2.36 Å (I–O–Ag 128°). O2 has 1 I at 1.82 Å and 1 Ag at 2.37 Å (I–O–Ag 122°). O3 has 1 I at 1.82 Å and 3 Ag (1 at 2.36, 1 at 2.38 and 1 at 2.97 Å).", "The strongest bonds, judged by their lengths, form layers, and the shortest contact between those is I–O at 2.84 Å.", "DFT ends in this structure both from the starting structure and from a learned potential's guess.", "Formation energy: −0.351 eV per atom, from fcc Ag (space group Fm-3m), solid I₂ (space group Cmce) and O₂ molecules.", "Magnetism: no moments survive from a start with parallel spins.", "Band gap (r²SCAN): 2.77 eV, indirect, from a point near k = (0, 0.25, 0) to Γ. At their nearest, the two edges' k-points lie 0.21 Å⁻¹ apart. The least direct gap is 2.79 eV, at Γ. Here k is in the reciprocal axes of the conventional cell."]}, "run_times": {"this_calculation": ["The learned potential PET-MAD, first guess at the structure, which DFT may not use (40 atoms): 17 s on 4 vCPUs (AMD EPYC).", "VASP, r²SCAN single point, 2 runs (40 atoms, 8 k-points, spin-polarised, light settings): 27 to 29 min each on 4 vCPUs (AMD EPYC).", "The learned potential PET-OMat, finite-difference Hessian to precondition DFT's relaxation, 4 runs (40 atoms): 14 to 17 s each on 4 vCPUs (AMD EPYC), summing to 64 s.", "VASP, r²SCAN relaxation, 4 runs (40 atoms): from 22 min (8 k-points, 6 steps) to 46 min (8 k-points, 11 steps) on 16 vCPUs (AMD EPYC), summing to 2.3 h.", "VASP, r²SCAN single point with band energies (40 atoms, 18 k-points, bands at 47 k-points): 21 min on 16 vCPUs (Intel Xeon).", "Together these used 47 vCPU-hours."]}}